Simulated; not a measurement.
{"formula": "NaSbO3", "space_group": "Fd-3m", "property": "electric field gradients and quadrupole couplings", "method": {"name": "r²SCAN", "program": "dft", "known_error": "In our tests on 74 crystals, 83 quadrupole couplings of various elements lay typically 10% from the measured ones, and within 25% four times in five, though small ones can be far off."}, "notes": ["The gradients are for atoms at rest. Vzz is the tensor's principal value of largest size. A coupling is the size of eQVzz/h, for the isotope's tabulated quadrupole moment Q (Stone, IAEA, INDC(NDS)-0833, 2021).", "Spin–orbit coupling is left out, which can move the gradients at and beside Sb. In our tests it moved some heavy elements' by next to nothing, and Bi's in Bi₂Se₃ by over half.", "The remaining notes are on the crystal's structure and ground state.", "A real form can lie above another if it is made at high pressure or temperature. DFT can also misrank two forms, as r²SCAN puts rutile above anatase, and hcp Co above bcc.", "The gap in r²SCAN is typically 20 to 30% too narrow, by our tests."], "caution": "Some of these results are doubtful; see the notes after them.", "structure": {"origin_choice": 2, "cell": {"a": 10.261}, "sites": [["Na", "16c", 0, 0, 0], ["Sb", "16d", 0.5, 0.5, 0.5], ["O", "48f", 0.4236, 0.125, 0.125]], "relaxed_in": "r²SCAN", "starting_structure": "a calculated one from the Materials Project"}, "values": {"sites": {"Na": {"Vzz_1e21_V_per_m2": 2.73, "asymmetry": 0.0, "isotope": "23Na", "quadrupole_coupling_size_MHz": 6.86, "highest_NQR_line_MHz": 3.43}, "Sb": {"Vzz_1e21_V_per_m2": 0.83, "asymmetry": 0.0, "Vzz_axis": "along ⟨111⟩", "isotope": "121Sb", "quadrupole_coupling_size_MHz": 10.9, "highest_NQR_line_MHz": 3.26}, "O": {"Vzz_1e21_V_per_m2": 10.0, "asymmetry": 0.85, "isotope": "17O", "quadrupole_coupling_size_MHz": 6.2, "highest_NQR_line_MHz": 1.68}}}, "ground_state": {"method": "r²SCAN", "program": "dft", "energy_above_hull_meV_per_atom": 40, "magnetic_order": "none"}, "notes_on_the_results": {"notes": ["Among the atoms of Sb, Vzz lies along 4 different directions.", "By Löwdin's projections, Sb's p orbital along the axis of Vzz holds 0.60 electrons, and the two across it 0.59 each on average. These counts move charge from anions to cations, so they compare only between sites with like neighbours, and to about 0.03 electron. In our tests an imbalance of under 0.2 electron followed the gradient poorly.", "Where the asymmetry is near 1, Vzz's sign and axis say little.", "The remaining notes are on the crystal's structure and ground state.", "The crystal lies 40 meV per atom above another structure of this formula, a measured one (COD 9005220) in space group R-3."]}, "run_times": {"this_property": ["r²SCAN single point with electric field gradients (20 atoms, 5×5×5 k-mesh): 7 s on 4 vCPUs (AMD EPYC).", "r²SCAN single point (20 atoms, 5×5×5 k-mesh): 10 s on 4 vCPUs (AMD EPYC).", "Together these used 68 vCPU-seconds."]}}